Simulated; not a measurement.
{"formula": "K3Zn2PdF9", "space_group": "P-3m1", "property": "band gap", "method": {"name": "HSE06, without phonons or spin–orbit coupling", "program": "dft", "known_error": "In our one test on a magnet of a 4d or 5d metal HSE06's gap was about 2 eV wider than the measured one, and in 44 magnetic insulators of 3d metals it missed by 0.7 eV on average."}, "notes": ["Whether the gap is direct is judged in the zone of the magnetic cell, which is twice as large as the crystal's primitive cell and folds its bands.", "Excitations within a partly filled d shell can absorb light far below this gap.", "The remaining notes are on the crystal's structure and ground state.", "r²SCAN can choose the wrong magnetic order, or give one to a crystal that really has none."], "caution": "The crystal's structure or ground state is in some doubt; see the notes after the results.", "structure": {"cell": {"a": 5.823, "c": 7.161}, "sites": [["K", "1a", 0, 0, 0], ["K", "2d", "1/3", "2/3", 0.3359], ["Zn", "2d", "1/3", "2/3", 0.8432], ["Pd", "1b", 0, 0, 0.5], ["F", "3e", 0.5, 0, 0], ["F", "6i", 0.1727, 0.8273, 0.6773]], "relaxed_in": "r²SCAN", "starting_structure": "a calculated one from the Alexandria database"}, "values": {"band_gap_eV": 3.7, "gap_type": "indirect", "least_direct_gap_eV": 3.84}, "ground_state": {"method": "r²SCAN", "program": "dft", "energy_above_hull_meV_per_atom": 12, "band_gap_eV": 1.93, "magnetic_order": "antiferromagnetic"}, "notes_on_the_results": {"notes": ["The remaining notes are on the crystal's structure and ground state.", "A non-collinear magnetic order, of which none was calculated, is likely to be lower."]}, "run_times": {"this_property": ["HSE06 single point with band energies, 2 runs (30 atoms, 18 k-points, spin-polarised): 68 s (bands at 9 k-points) and 69 s (bands at 1 k-point) on 16 vCPUs."]}}